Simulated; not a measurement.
{"formula": "Ni14RhGe", "space_group": "Amm2", "property": "magnetocrystalline anisotropy and orbital moments", "method": {"name": "r²SCAN with spin–orbit coupling, in the projected form, by second variation, summed by tetrahedra, without the spins' canting", "program": "dft", "known_error": "On 20 ferromagnetic metals in our tests, given their measured structures and orders, it had the measured easy direction for 16 and the anisotropy constant within a factor of two for 10, but another order can reverse its sign. r²SCAN has no unique form for spins that can tilt. On 60 random magnets with small cells, in the DFT code but with smearing, older PAW data and coarser k-meshes, the spin–orbit part in its multicollinear form, which we trust less, differed from the projected form's by a median of 21%, and had the other sign for 6."}, "notes": ["The anisotropy field is 2K/M, the magnetic hardness is √(K/μ₀M²), and the bound on the energy product is for a coercivity as large as that field.", "The anisotropy is for 0 K, and includes the dipolar energy. We haven't tested the orbital moments against measurements.", "An element's sites are numbered as they come in the structure.", "The remaining notes are on the crystal's structure and ground state.", "r²SCAN can give a metal moments that are too large, or that the real one lacks, and can choose the wrong order."], "structure": {"cell": {"a": 8.157, "b": 4.959, "c": 8.673}, "sites": [["Ni", "2a", 0, 0, 0], ["Ni", "2a", 0, 0, 0.4996], ["Ni", "4c", 0.2438, 0, 0.664], ["Ni", "4c", 0.2482, 0, 0.1655], ["Ni", "4d", 0, 0.2495, 0.2491], ["Ni", "4e", 0.5, 0.2486, 0.5792], ["Ni", "8f", 0.244, 0.2487, 0.4165], ["Rh", "2b", 0.5, 0, 0.828], ["Ge", "2b", 0.5, 0, 0.3296]], "relaxed_in": "r²SCAN", "starting_structure": "a calculated one from the Alexandria database"}, "values": {"anisotropy_constant_MJ_per_m3": 0.42, "anisotropy_energy_meV_per_magnetic_atom": 0.031, "easy_axis": "b", "hard_axis": "a", "direction_is_clear_of_the_k_point_error": true, "anisotropy_field_T": 1.6, "magnetic_hardness_parameter": 1.08, "bound_on_the_energy_product_kJ_per_m3": 89, "spin_magnetisation_T": 0.67, "orbital_moments_μB": {"spins along b": {"Ni1": 0.06, "Ni2": 0.046, "Ni3": 0.062, "Ni4": 0.052, "Ni5": 0.05, "Ni6": 0.033, "Ni7": 0.051, "Rh": 0.03}, "spins along c": {"Ni1": 0.062, "Ni2": 0.044, "Ni3": 0.058, "Ni4": 0.048, "Ni5": 0.05, "Ni6": 0.039, "Ni7": 0.047, "Rh": 0.02}}}, "ground_state": {"method": "r²SCAN", "program": "dft", "energy_above_hull_meV_per_atom": 52, "magnetic_order": "ferromagnetic"}, "notes_on_the_results": {"notes": ["Spin–orbit coupling is added to the collinear state by second variation. In r²SCAN the spin moments within atomic spheres are Ni1 0.84, Ni2 0.77, Ni3 0.83, Ni4 0.74, Ni5 0.83, Ni6 0.56, Ni7 0.76, Rh 0.44 μB. The magnetic atoms are taken to be those of Ni1, Ni2, Ni3, Ni4, Ni5, Ni6, Ni7 and Rh.", "The easiest direction is b. Spins along c cost 0.0307 meV per magnetic atom more, and along a, the hardest, 0.0519. The barrier between the first two is K = 0.42 MJ/m³, to within about 0.05 from the k-points and how they are summed.", "In meV per magnetic atom, the energy along c less that along b is made of +0.0225 from spin–orbit coupling in second variation with smearing, +0.0080 from removing the smearing and +0.0001 from the dipolar fields between the atoms (without a sample's shape). Half the change in each element's spin–orbit energy is Ni +0.0194, Rh +0.0001, Ge +0.0020. That splits what two elements cause together equally between them, and would add up to the first part if second order were exact.", "Orbital moments are means over a site's atoms, projected on orthogonalised (Löwdin) atomic orbitals, in second variation, and positive where parallel to the atom's spin.", "The dipolar part is summed over the spin density of the run without spin–orbit coupling. It leaves out each atom's field on itself, taking an atom to be all the points that lie nearest to it.", "In its projected form, r²SCAN sees the spin density only along the direction that is being tested, so a tilt of the spins away from that direction has no exchange field. Symmetry lets the spins cant when they lie along some of these directions. The projected form leaves out the energy of that canting, which can exceed the whole anisotropy, and reverse its sign.", "The finest k-mesh has 6,912 points. The directions' energies are summed on it by tetrahedra, which have no smearing but converge more slowly with the k-mesh. The density, the spin and orbital moments and the elements' shares have a Gaussian smearing of 0.1 eV. The PAW data and the cutoff, of 528 eV, are the defaults of the DFT code."]}, "run_times": {"this_property": ["r²SCAN single point (16 atoms, 256 k-points, spin-polarised): 1.9 min on 8 vCPUs (Intel Xeon).", "NumPy and SciPy, dipolar sum over the spin density: 10 s on 8 vCPUs (Intel Xeon).", "r²SCAN single point with force-theorem magnetic anisotropy, continued from the converged state, 2 runs (16 atoms, 256 k-points, spin-polarised): 18 min (2,048-point k-mesh for the non-self-consistent bands) and 44 min (6,912-point k-mesh for the non-self-consistent bands) on 8 vCPUs (Intel Xeon).", "Together these used 8.5 vCPU-hours."]}}